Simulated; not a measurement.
{"formula": "SrMnO3", "space_group": "C2/c", "property": "effective masses", "method": {"name": "r²SCAN+U without spin–orbit coupling or phonons, as the bare bands' conductivity masses, averaged over each edge's carriers at 300 K", "program": "The DFT code and BoltzTraP2 26.3.1"}, "notes": ["A carrier's mass is the harmonic mean over directions.", "The distance to the next band is the least at one k-point, among the states within 0.1 eV of the edge.", "The moments are held in their order, which a real crystal may have lost at 300 K. Another order, even of nearly the same energy, can halve or double a heavy mass.", "These masses can depend strongly on the U, and with the same U two codes differed by a quarter in one of our tests. Real carriers in such a crystal may hop as small polarons, which are left out.", "The remaining notes are on the crystal's structure and ground state.", "In our tests on oxides, the gap in r²SCAN with a U missed measured ones by 0.5 eV on average, and was about as often too wide as too narrow.", "r²SCAN+U can choose the wrong magnetic order, or give one to a crystal that really has none."], "caution": "Some of these results are doubtful; see the notes after them.", "structure": {"cell": {"a": 5.525, "b": 9.445, "c": 4.849, "beta": 99.3}, "sites": [["Sr", "4e", 0, 0.3323, 0.25], ["Mn", "4a", 0, 0, 0], ["O", "4e", 0, 0.8455, 0.25], ["O", "8f", 0.2318, 0.0771, 0.2963]], "relaxed_in": "r²SCAN+U (U = 1.7 eV on Mn)", "starting_structure": "a calculated one from the Alexandria database"}, "values": {"electron_mass_mₑ": 3.1, "electron_masses_by_direction_mₑ": {"at 10° from the normal to the ab plane": 1.4, "at 10° from a": 5.8, "along b": 12}, "electron_density_of_states_mass_mₑ": 3.8, "effective_density_of_conduction_states_at_300_K_per_cm3": 1.9e+20, "distance_to_the_next_conduction_band_of_its_spin_eV": 0.0, "hole_mass_mₑ": 3.4, "hole_masses_by_direction_mₑ": {"at 4° from [10−1]": 2.6, "along b": 2.7, "at 11° from [101]": 8.0}, "hole_density_of_states_mass_mₑ": 4.4, "effective_density_of_valence_states_at_300_K_per_cm3": 2.3e+20, "distance_to_the_next_valence_band_of_its_spin_eV": 0.07}, "ground_state": {"method": "r²SCAN+U", "program": "dft", "energy_above_hull_meV_per_atom": 45, "magnetic_order": "antiferromagnetic"}, "notes_on_the_results": {"notes": ["The magnetic cell is twice as large as the crystal's primitive cell. That folds the bands, so the next band can be the same one, brought from another wavevector.", "The remaining notes are on the crystal's structure and ground state.", "The crystal lies 45 meV per atom above another structure of this formula, one from the Materials Project in space group C222_1."], "on_the_method": {"known_error": "We have no test on magnets or on bands as narrow as its electrons' and holes', whose masses depend strongly on the functional and the U, and whose real carriers often hop as small polarons."}}, "run_times": {"this_property": ["r²SCAN+U single point with band energies, 6 runs (20 atoms, 144 k-points, spin-polarised): from 11 s (bands at 1 k-point) to 67 s (bands at 320 k-points) on 16 vCPUs (AMD EPYC), summing to 4.5 min.", "BoltzTraP2, band interpolation and Boltzmann transport (20 atoms, 24 bands, 583 irreducible k-points): 12 s on 4 vCPUs (AMD EPYC).", "Together these used 72 vCPU-minutes."]}}